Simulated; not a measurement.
{"formula": "NbRhIrIn", "space_group": "I-4m2", "property": "optical response and colour of a metal", "method": {"name": "r²SCAN", "program": "dft", "known_error": "In our tests on 21 metals, its reflectance near 633 nm missed the measured one by 4 percentage points in the median, but by 19 to 28 in copper, TiN and AuAl₂, and in an earlier test by 38 in VN."}, "notes": ["The spectrum is that of independent particles, without local fields or spin–orbit coupling. The free electrons' damping isn't calculated, but taken as 0.1 eV. The transitions between bands are smeared by 0.1 eV, and their lifetimes, which would smooth peaks and dips, are left out.", "A reflectance is a flat surface's at normal incidence, and the colour is that of its mirror reflection in daylight. They and ε are means over polarisations. The film is free-standing and has that mean ε, and the sunlight is AM1.5G. The sphere is far smaller than the wavelength, and a value for a range is a mean over photon energy.", "The lowest plasmon is taken as the first energy at which ε₁ rises through zero with an ε₂ under 2, or under 5 if that zero is sharp. The strongest peak of energy loss can lie far higher. Over 8 eV ε₁ often grazes zero, so the plasmon can be many eV wide, and another zero could have counted. Its energy hasn't been tested against measurement."], "structure": {"cell": {"a": 4.15, "c": 7.499}, "sites": [["Nb", "2a", 0, 0, 0], ["Rh", "2c", 0, 0.5, 0.25], ["Ir", "2d", 0, 0.5, 0.75], ["In", "2b", 0, 0, 0.5]], "relaxed_in": "r²SCAN", "starting_structure": "a calculated one from the Alexandria database"}, "values": {"unscreened_plasma_energy_of_free_electrons_eV": 2.73, "least_unscreened_plasma_energy_over_polarisations_eV": 1.9, "polarisation_of_plasmon_and_onset": "along c", "lowest_plasmon_eV": 13.4, "interband_onset_eV": null, "reflectance_percent": {"450 nm": 57, "550 nm": 54, "633 nm": 52, "650 nm": 51}, "permittivity_at_633_nm": {"ε1": 17, "ε2": 24}, "interband_ε2": {"0.5 eV": 47, "0.75 eV": 33, "1 eV": 30, "1.25 eV": 27, "1.5 eV": 23, "2 eV": 25, "3 eV": 25, "5 eV": 10}, "colour_CIELAB": {"L*": 78, "a*": 0, "b*": -3, "C*": 3}, "sunlight_absorbed_by_an_opaque_piece_percent": 45, "daylight_through_a_10_nm_film_percent": 15, "width_of_hyperbolic_range_eV": 0.0, "absorption_of_a_small_sphere_in_water_um2_per_um3": {"400 to 700 nm": 7.6, "700 to 1350 nm": 3.7}, "mean_interband_ε2_from_800_to_2500_nm": 31}, "ground_state": {"method": "r²SCAN", "program": "dft", "energy_above_hull_meV_per_atom": 66, "magnetic_order": "none"}, "notes_on_the_results": {"notes": ["The free electrons' plasma energy is 2.73 eV (1.9 across c and 3.9 along c). The plasmon is given for light polarised along c, where the crystal conducts best. That polarisation's ε₁ first rises through zero at 0.87 eV, but with an ε₂ of 29 that is too damped to count as a plasmon. The lowest zero that is sharp, or has little loss, is the plasmon at 13.40 eV.", "Up to 8 eV, the mean ε₂ of the transitions between bands has local peaks of 50 at 0.4 eV and 31 at 2.6 eV. For light polarised along c, the ε₂ of the transitions between bands is already over 1 at 0.3 eV, the lowest energy that is looked at, so no onset is given. A clear window, in which it stays under 1 just above the plasmon, is looked for only where the plasmon lies under 5 eV.", "At 633 nm, depending on the polarisation, it reflects 54% across c and 47% along c, a contrast of 7 points.", "The absorption of a small sphere of it in water has no strong, clear peak between 0.5 and 5 eV, but rises to 50 μm² per μm³ by 5 eV. The sphere's plasmon needs ε₁ near −3.5 and a small ε₂.", "From 0.3 eV, the lowest energy that is looked at, to 0.87 eV, ε₁ is negative for one polarisation and positive for another, and that is the widest of several such stretches. But to count as hyperbolic it has to be larger in size than ε₂ in both, and no such range is 0.05 eV wide. Within that stretch it comes nearest at 0.30 eV, where ε is 27 + 44i across c and −57 + 113i along c."]}, "run_times": {"this_property": ["r²SCAN single point with independent-particle optics (4 atoms, 972 k-points, 486-point k-mesh for the optics, 67 bands, k·p interpolation between the k-points): 91 s on 4 vCPUs (Intel Xeon)."]}}